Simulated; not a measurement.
{"material": "amorphous SiO₂/largely crystalline HfO₂ with an oxide layer of 75% Ga and 25% Nd", "family": "dipole layers between amorphous silica and largely crystalline hafnia", "design": {"dopant": "Ga", "codopant": "Nd", "share": 25}, "added_cations_1e14_per_cm2": {"Ga": 5.44, "Nd": 1.81}, "method": "Learned potentials made this structure. NEP89 quenched the two films, and PET-MAD relaxed them, and then, with every mass set to 25 u, melted the middle of the stack at 5000 K, held it at 3200 K for 4.5 ps, cooled it to 1400 K in 9 ps and then to 100 K, and relaxed it. r²SCAN in our DFT code at 500 eV (PAW, Γ point, dipole correction) then relaxed it for up to 12 steps, towards 0.12 eV/Å. Atoms tagged 0 stayed where the potentials put them, and those tagged 2 moved as one body. The undoped stacks' and crystalline oxides' values were calculated beforehand in our DFT code, with the same PAW files. A threshold shift is the vacuum step of a blank, which is the same stack with a layer of HfO₂, less this stack's. The learned potential is poor for open 4f shells, so it melted La in place of Nd, and only the DFT relaxation tells the two apart. There Nd is trivalent, with its 4f electrons held in the core, so their levels are left out of the gap.", "check_against_measurements": "This method missed its check: for six elements, differences between mean shifts were 0.32 V off, where 0.25 was allowed and predicting no change gives 0.44. That supports a large change's direction, and not its size. The other quantities are unchecked. No measured shift was compared for Ga. No measured shift was compared for Nd.", "limits": "There is no silicon channel, gate metal or fixed charge, and the layer was put at the interface by hand. The potentials have no explicit long-range electrostatics. PET-MAD's energies favour large dipoles more than r²SCAN's do, so it probably exaggerates differences between layers. The slab's free faces can set its gap. The melt's height is fixed by an assumed volume for each oxide, which the added thickness mostly repeats.", "note": "This is one small glass. Its step scatters from glass to glass by 0.6 to 1.2 V, depending on the layer, so only the mean of many is a prediction. A state's shares are as our DFT code divides it among the atoms, and another division would give other shares.", "caution": "Some of these results are doubtful; see the notes after them.", "zero_of_the_shifts": "The blank only adds HfO₂ to HfO₂, which should shift nothing, yet its vacuum step lies 0.26 ± 0.05 V from that of the stack with no layer, for an unknown cause. So the zero of these shifts is unsure by about that much, and those from the blank were mostly more negative than the measured ones. This layer's mean shift is negative from the blank and positive from the stack with no layer, so the calculation doesn't show which way it moves a threshold.", "threshold_shift_of_all_cells_V": {"mean": -0.177, "standard_error": 0.075, "cells": 128, "mean_from_the_stack_with_no_layer": 0.088}, "r2SCAN": {"vacuum_step_hafnia_less_silica_eV": -1.741, "slab_gap_eV": 4.167, "highest_filled_state_shares": {"O": 0.95, "Si": 0.0, "Hf": 0.02, "Ga": 0.02, "Nd": 0.01}, "lowest_empty_state_shares": {"O": 0.53, "Si": 0.01, "Hf": 0.35, "Ga": 0.1, "Nd": 0.01}, "threshold_shift_V": 0.101, "largest_force_left_eV_per_angstrom": 0.079, "dopants": {"Ga": {"effective_coordination_number": 4.0, "oxygen_bond_angstrom": 1.865, "share_of_its_oxygens_on_Si": 0.27, "share_of_its_oxygens_on_Hf": 0.68}, "Nd": {"effective_coordination_number": 5.39, "oxygen_bond_angstrom": 2.387, "share_of_its_oxygens_on_Si": 0.25, "share_of_its_oxygens_on_Hf": 0.83}}, "Si_O_Si_bridges": 43, "oxygens_on_one_Si": 10, "O_O_bonds": 0}, "HSE06_on_that_structure": {"vacuum_step_hafnia_less_silica_eV": -1.862, "slab_gap_eV": 5.225}, "structure_from_the_learned_potentials": {"cell_angstrom": [10.5, 10.5, 29.0], "elements": "O O Si O Si O Si O O O O Si O Si O O Si O O O O O O Si O O O O Si O O O Si Si Si O O Si O O Si O Si O O Si Si O O Si O Si Si O Si Si O O O O O O O O O O O Si O O Si Si O O Hf Hf O O O Hf Hf O O O O Hf Hf O Hf O Hf Hf O O O O O O O Hf Hf O O O O O O O O O Hf Hf O O O Hf Hf O O Hf O Hf O O O O Hf O Hf Hf O Hf Hf O O O O O Hf O Hf O O O Ga O O Ga O Ga O Ga Ga O O O O O Nd O Ga Nd O O", "tags": "00001100111011010101000000110000100001011011001110101111010001100100101011122122111212212221211121221111211112211212122221222111222112221212122111111111111111111111", "positions_angstrom": [[2.664, 7.051, 7.557], [5.564, 3.476, 8.029], [6.219, 0.589, 7.059], [2.446, 10.055, 8.969], [5.221, 4.245, 11.834], [8.236, 10.248, 10.299], [6.163, 3.412, 6.528], [1.375, 8.033, 5.524], [9.311, 0.098, 14.695], [6.626, 6.802, 10.137], [3.172, 6.782, 15.367], [8.824, 4.387, 7.346], [4.992, 5.896, 12.004], [5.35, 10.201, 11.844], [7.292, 1.156, 8.171], [0.299, 6.48, 12.216], [5.41, 6.345, 6.035], [4.006, 7.11, 9.892], [6.736, 7.254, 5.726], [0.244, 10.391, 9.922], [0.376, 8.959, 7.776], [8.032, 5.595, 8.026], [9.531, 3.603, 8.587], [0.558, 3.048, 8.609], [3.46, 4.846, 8.607], [6.916, 9.828, 6.324], [4.012, 0.496, 12.248], [5.791, 0.364, 10.388], [0.179, 8.973, 6.178], [4.008, 6.889, 5.341], [3.392, 2.081, 8.629], [5.607, 4.732, 5.711], [0.296, 2.524, 11.662], [7.649, 8.38, 6.516], [3.836, 6.4, 8.484], [9.908, 4.815, 6.206], [5.872, 1.86, 6.062], [9.647, 10.273, 11.062], [5.21, 6.528, 7.633], [1.091, 7.947, 10.109], [7.972, 3.004, 11.986], [7.77, 8.082, 8.127], [5.246, 7.139, 10.934], [9.213, 6.864, 10.062], [9.162, 8.438, 5.879], [3.307, 0.58, 8.007], [7.9, 6.814, 9.117], [10.008, 1.082, 11.939], [9.529, 3.537, 11.968], [0.934, 4.253, 6.1], [4.441, 3.49, 13.025], [4.21, 3.451, 8.893], [7.212, 0.894, 9.812], [7.772, 2.153, 13.372], [1.082, 9.269, 9.168], [6.355, 6.939, 18.094], [0.987, 2.714, 5.479], [4.683, 3.593, 10.449], [1.383, 4.032, 7.63], [1.86, 5.415, 5.467], [4.829, 0.07, 7.755], [0.92, 2.854, 10.18], [7.668, 2.228, 10.598], [2.594, 0.757, 6.552], [7.766, 3.491, 6.547], [6.847, 4.177, 11.995], [0.278, 0.039, 5.671], [2.464, 6.873, 5.937], [5.137, 8.567, 11.648], [0.528, 1.597, 7.86], [10.339, 7.484, 11.063], [1.073, 1.298, 6.33], [7.642, 0.027, 19.099], [2.174, 5.318, 18.236], [8.841, 5.016, 19.525], [2.468, 8.697, 23.239], [0.997, 8.7, 21.845], [3.974, 4.268, 15.86], [8.968, 8.708, 21.638], [2.47, 1.696, 23.238], [8.638, 8.862, 19.526], [2.467, 8.664, 18.107], [5.078, 5.894, 17.937], [1.322, 10.449, 23.659], [0.894, 8.505, 14.547], [2.469, 5.194, 23.236], [10.385, 3.447, 22.123], [10.069, 6.952, 20.027], [7.722, 5.199, 23.223], [3.767, 6.946, 23.608], [5.132, 6.948, 22.133], [3.861, 1.603, 19.425], [3.765, 10.447, 23.614], [0.888, 10.123, 16.526], [9.158, 7.153, 14.921], [6.542, 10.208, 12.927], [8.968, 1.698, 21.641], [10.054, 3.463, 20.042], [1.0, 5.196, 21.84], [5.129, 10.448, 22.135], [3.792, 5.389, 19.485], [7.39, 9.377, 15.866], [4.743, 10.388, 19.959], [2.118, 0.994, 19.072], [3.714, 8.702, 21.653], [7.682, 3.468, 19.054], [1.802, 3.14, 16.572], [4.448, 3.502, 19.871], [4.522, 1.457, 17.477], [6.244, 8.699, 21.839], [5.133, 3.447, 22.132], [0.998, 7.053, 18.608], [5.647, 8.481, 18.096], [6.246, 1.696, 21.846], [10.181, 10.289, 19.932], [10.387, 6.948, 22.121], [3.902, 8.55, 19.546], [9.019, 6.951, 23.591], [6.576, 10.446, 23.657], [7.721, 8.699, 23.224], [8.972, 5.2, 21.638], [8.906, 5.373, 15.966], [1.322, 3.448, 23.659], [9.017, 10.451, 23.601], [3.718, 1.695, 21.652], [2.51, 7.028, 19.976], [9.62, 8.962, 15.817], [6.602, 1.338, 15.617], [7.723, 1.697, 23.228], [10.384, 10.451, 22.126], [3.766, 3.443, 23.608], [5.803, 10.2, 16.793], [8.761, 1.821, 19.4], [6.246, 5.199, 21.838], [6.577, 3.451, 23.654], [1.324, 6.945, 23.654], [5.008, 6.965, 20.099], [9.016, 3.449, 23.594], [2.396, 8.6, 15.99], [3.718, 5.194, 21.652], [2.073, 5.163, 16.199], [1.0, 1.699, 21.843], [6.578, 6.95, 23.652], [9.867, 1.514, 17.827], [3.338, 1.981, 13.056], [9.15, 3.319, 15.763], [7.528, 6.936, 19.262], [7.507, 0.223, 14.321], [1.073, 7.082, 16.642], [0.644, 0.277, 18.307], [0.432, 5.211, 14.951], [0.292, 6.828, 13.974], [7.499, 2.859, 15.08], [7.136, 4.63, 15.035], [9.768, 8.841, 11.816], [1.494, 2.512, 12.751], [2.978, 1.499, 14.787], [9.74, 5.476, 17.799], [5.328, 5.971, 15.145], [9.687, 8.578, 17.865], [3.552, 2.482, 16.196], [0.433, 1.858, 15.213], [4.279, 9.441, 15.893], [7.191, 6.558, 16.739]]}, "structure_after_r2SCAN": {"cell_angstrom": [10.5, 10.5, 29.0], "elements": "O O Si O Si O Si O O O O Si O Si O O Si O O O O O O Si O O O O Si O O O Si Si Si O O Si O O Si O Si O O Si Si O O Si O Si Si O Si Si O O O O O O O O O O O Si O O Si Si O O Hf Hf O O O Hf Hf O O O O Hf Hf O Hf O Hf Hf O O O O O O O Hf Hf O O O O O O O O O Hf Hf O O O Hf Hf O O Hf O Hf O O O O Hf O Hf Hf O Hf Hf O O O O O Hf O Hf O O O Ga O O Ga O Ga O Ga Ga O O O O O Nd O Ga Nd O O", "tags": "00001100111011010101000000110000100001011011001110101111010001100100101011122122111212212221211121221111211112211212122221222111222112221212122111111111111111111111", "positions_angstrom": [[2.664, 7.051, 7.557], [5.564, 3.476, 8.029], [6.219, 0.589, 7.059], [2.446, 10.055, 8.969], [5.216, 4.291, 11.811], [8.191, 10.28, 10.329], [6.163, 3.412, 6.528], [1.375, 8.033, 5.524], [9.302, 0.407, 14.577], [6.606, 6.823, 10.123], [3.14, 7.123, 15.229], [8.824, 4.387, 7.346], [4.965, 5.938, 11.997], [5.322, 10.253, 11.847], [7.292, 1.156, 8.171], [0.307, 6.55, 12.187], [5.41, 6.345, 6.035], [3.993, 7.136, 9.883], [6.736, 7.254, 5.726], [0.203, 10.41, 9.883], [0.376, 8.959, 7.776], [8.032, 5.595, 8.026], [9.531, 3.603, 8.587], [0.558, 3.048, 8.609], [3.46, 4.846, 8.607], [6.916, 9.828, 6.324], [3.954, 0.495, 12.281], [5.753, 0.441, 10.4], [0.179, 8.973, 6.178], [4.008, 6.889, 5.341], [3.392, 2.081, 8.629], [5.607, 4.732, 5.711], [0.281, 2.573, 11.624], [7.649, 8.38, 6.516], [3.836, 6.4, 8.484], [9.908, 4.815, 6.206], [5.872, 1.86, 6.062], [9.626, 10.312, 11.04], [5.21, 6.528, 7.633], [1.086, 7.971, 10.088], [7.967, 3.109, 11.867], [7.77, 8.082, 8.127], [5.234, 7.178, 10.924], [9.197, 6.876, 10.051], [9.162, 8.438, 5.879], [3.307, 0.58, 8.007], [7.884, 6.813, 9.111], [9.982, 1.147, 11.881], [9.527, 3.615, 11.865], [0.934, 4.253, 6.1], [4.484, 3.484, 12.996], [4.21, 3.451, 8.893], [7.185, 0.924, 9.806], [7.726, 2.313, 13.274], [1.072, 9.293, 9.16], [6.284, 7.299, 17.942], [0.987, 2.714, 5.479], [4.672, 3.609, 10.445], [1.383, 4.032, 7.63], [1.86, 5.415, 5.467], [4.829, 0.07, 7.755], [0.955, 2.865, 10.165], [7.664, 2.287, 10.517], [2.594, 0.757, 6.552], [7.766, 3.491, 6.547], [6.851, 4.283, 11.872], [0.278, 0.039, 5.671], [2.464, 6.873, 5.937], [5.149, 8.612, 11.638], [0.528, 1.597, 7.86], [10.325, 7.521, 11.021], [1.073, 1.298, 6.33], [7.543, 0.4, 18.867], [2.08, 5.68, 18.072], [8.749, 5.391, 19.321], [2.322, 9.072, 23.05], [0.852, 9.075, 21.656], [3.921, 4.59, 15.714], [8.823, 9.083, 21.449], [2.324, 2.07, 23.049], [8.528, 9.232, 19.339], [2.417, 9.029, 17.921], [4.989, 6.274, 17.747], [1.176, 10.823, 23.47], [0.897, 8.853, 14.365], [2.323, 5.568, 23.047], [10.24, 3.821, 21.934], [9.977, 7.306, 19.845], [7.577, 5.573, 23.034], [3.621, 7.32, 23.419], [4.986, 7.322, 21.944], [3.76, 1.976, 19.245], [3.62, 10.821, 23.424], [0.84, 10.475, 16.371], [9.131, 7.482, 14.771], [6.506, 10.301, 12.932], [8.823, 2.072, 21.452], [9.947, 3.828, 19.851], [0.855, 5.57, 21.651], [4.984, 10.822, 21.946], [3.686, 5.754, 19.303], [7.419, 9.715, 15.841], [4.639, 10.766, 19.786], [2.025, 1.361, 18.872], [3.569, 9.076, 21.463], [7.607, 3.843, 18.81], [1.761, 3.487, 16.429], [4.352, 3.878, 19.702], [4.501, 1.818, 17.348], [6.098, 9.073, 21.65], [4.987, 3.821, 21.943], [0.918, 7.433, 18.422], [5.626, 8.841, 18.002], [6.101, 2.07, 21.657], [10.054, 10.687, 19.76], [10.242, 7.322, 21.932], [3.822, 8.924, 19.357], [8.874, 7.325, 23.402], [6.43, 10.82, 23.468], [7.576, 9.073, 23.035], [8.826, 5.574, 21.448], [8.866, 5.682, 15.762], [1.176, 3.822, 23.47], [8.872, 10.825, 23.412], [3.572, 2.069, 21.463], [2.421, 7.407, 19.794], [9.604, 9.277, 15.685], [6.58, 1.658, 15.513], [7.578, 2.071, 23.039], [10.238, 10.825, 21.936], [3.621, 3.818, 23.419], [5.816, 10.571, 16.711], [8.683, 2.203, 19.184], [6.101, 5.573, 21.649], [6.431, 3.826, 23.464], [1.179, 7.319, 23.465], [4.907, 7.318, 19.914], [8.871, 3.824, 23.405], [2.398, 8.957, 15.801], [3.572, 5.568, 21.463], [2.016, 5.503, 16.043], [0.854, 2.073, 21.654], [6.432, 7.324, 23.463], [9.794, 1.866, 17.621], [3.308, 2.032, 13.02], [9.139, 3.639, 15.528], [7.452, 7.267, 19.108], [7.489, 0.51, 14.231], [1.017, 7.468, 16.459], [0.554, 0.618, 18.136], [0.385, 5.538, 14.838], [0.29, 7.167, 13.866], [7.454, 3.173, 14.921], [7.089, 4.945, 14.847], [9.756, 8.878, 11.783], [1.45, 2.591, 12.746], [2.9, 1.683, 14.771], [9.663, 5.83, 17.604], [5.285, 6.28, 15.152], [9.68, 8.942, 17.753], [3.503, 2.811, 16.056], [0.4, 2.127, 15.148], [4.311, 9.756, 15.809], [7.111, 6.901, 16.586]]}, "notes_on_the_results": {"known_limit": "Where our DFT code holds a lanthanide's 4f shell in the core, it uses pslibrary's PAW files with an added f projector. That projector was set by agreement with VASP, so a repeat in VASP isn't wholly independent. "}, "run_times": ["melt and quench of 2 cells with the learned potential PET-MAD, 64 runs (164 atoms): 2,640 to 5,559 s each on 4 vCPUs (AMD EPYC, Intel Xeon).", "r²SCAN relaxation in our DFT code, 128 runs (164 atoms): 117 to 1,167 s each on 16 vCPUs (AMD EPYC, Intel Xeon).", "HSE06 single point in our DFT code, 4 runs (164 atoms): 481 to 775 s each on 16 vCPUs (AMD EPYC, Intel Xeon)."]}